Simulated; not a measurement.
{"formula": "Pd3Cu", "space_group": "Imm2", "property": "plasma frequency and Fermi velocity", "method": {"name": "r²SCAN", "program": "The DFT code and BoltzTraP2 26.3.1", "known_error": "In our tests on 28 metals, its plasma frequencies missed the measured ones by 13% in the median and were mostly too high, most of all in the magnets Fe and FeSn, at 1.7 and 2.6 times the measured."}, "notes": ["BoltzTraP2 interpolated the bands from 1513 irreducible k-points. The sums over the Fermi surface are at 300 K, without spin–orbit coupling. The plasma frequency is Drude's, unscreened. All electrons are taken to have one mean free path λ, which isn't calculated. Correlations that make electrons heavier are left out.", "These are the figures of the magnetic order that is given, and can change much with that order."], "caution": "The crystal's structure or ground state is in some doubt; see the notes after the results.", "values": {"plasma_frequency_eV": 5.25, "rms_fermi_velocity_1e5_m_per_s": 3.78, "resistivity_times_mean_free_path_1e-16_ohm_m2": 8.39, "lowest_plasma_frequency_eV": 4.89, "highest_plasma_frequency_eV": 5.75, "resistivity_times_mean_free_path_along_best_axis_1e-16_ohm_m2": 6.63, "resistivity_times_mean_free_path_along_worst_axis_1e-16_ohm_m2": 10.2, "spin_polarisation_of_current_percent": 11}, "structure": {"cell": {"a": 2.73, "b": 8.89, "c": 4.687}, "sites": [["Pd", "2a", 0, 0, 0], ["Pd", "4d", 0, 0.2451, 0.3405], ["Cu", "2b", 0, 0.5, 0.0071]], "relaxed_in": "r²SCAN", "starting_structure": "a calculated one from the Alexandria database"}, "ground_state": {"method": "r²SCAN", "program": "dft", "energy_above_hull_meV_per_atom": 33, "magnetic_order": "ferromagnetic", "kind_of_order_is_decided_in_this_method": false}, "notes_on_the_results": {"notes": ["The plasma frequency is 5.75 eV along a, 5.06 along b and 4.89 along c, with a root mean square of 5.25.", "The resistivity times λ is 6.63 × 10⁻¹⁶ Ω m² along a, 9.19 along b and 10.2 along c, with a harmonic mean of 8.39.", "The mean plasma frequency is 3.90 eV for the majority spin and 3.51 eV for the minority spin, which add in squares. In these sums the two spins have 0.31 and 0.73 states per eV and atom, with root-mean-square velocities of 5.13 and 3.02 × 10⁵ m/s. With one relaxation time, the current's spin polarisation is 11%, in favour of the majority spin.", "The remaining notes are on the crystal's structure and ground state.", "Another structure of this formula, one built by analogy with a form of Pd₃Au, in space group Pm-3m, lies 33 meV per atom below the crystal.", "The magnetic order is undecided, since the lowest states are too close to rank with confidence. DFT often gives a metal weak moments that the real one lacks, so this one's may not be real."]}, "run_times": {"this_property": ["r²SCAN single point with band energies, 6 runs (4 atoms, 3,840 k-points, spin-polarised): from 15 s to 64 s (both of those: bands at 320 k-points) on 16 vCPUs, summing to 3.8 min.", "BoltzTraP2, band interpolation and Boltzmann transport, 3 runs (4 atoms, 15 bands): from 30 s (221 irreducible k-points) to 54 s (1,513 irreducible k-points) on 4 vCPUs (Intel Xeon), summing to 2.0 min.", "Together these used 69 vCPU-minutes."]}}